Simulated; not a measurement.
{"title": "HF replacing H on (*Si)₂(*SiH)SiH, with a second HF as the proton's relay, on Si(100)-(2×1), with one H on each dimer atom", "sort": "exchange of an end group", "process": "chemical etching, by neutral molecules or atoms in a vacuum, with no ions, light or solvent", "equation": "(*Si)₂(*SiH)SiH + HF(g) + HF(g) → (*Si)₂(*SiH)SiF + HF(g) + H₂(g)", "notation": "A star marks an atom that is bound to the rest of the solid, a dot a dangling bond, and (g) one molecule or atom in the gas.", "surface": "Si(100)-(2×1), with one H on each dimer atom.", "molecules": ["HF, hydrogen fluoride"], "series": [{"series": "A molecule breaks one of a surface atom's bonds (the etchant: HF; the surface: Si(100)-(2×1), with one H on each dimer atom; the site: 1; the bond: to H; the atom's end groups: H; the atom's bonds to the solid: 3)", "what_changes": "the proton's relay", "here": "HF"}, {"series": "A molecule breaks one of a surface atom's bonds (the etchant: HF; the proton's relay: HF; the atom's end groups: H; the atom's bonds to the solid: 3; the kind of bond: an end group's)", "what_changes": "the surface and its site", "here": "Si(100)-(2×1), with one H on each dimer atom; site 1; (*Si)₂(*SiH)SiH; bond to H"}], "method": {"slab": "The slab was cut from the bulk crystal, with 7 atomic layers and an H-capped back. The lowest 2 layers and their H are held. For this record DFT relaxed all but the 32 held atoms of the slab's 80 (Si₅₆H₂₄), in a periodic cell of 10.87 by 10.87 Å at 90° (1.18 nm²) that is 25 Å high.", "dft": "Plane-wave PAW DFT, with a cutoff of 570 eV (around which the plane waves fade out), a 2×2 mesh of k-points shifted from Γ by 0.5 and 0.5 of a step, Gaussian smearing of 0.01 eV and a dipole correction. Each gas is one molecule in a box, at the same cutoff. Structures were converged on r²SCAN+rVV10's own forces, to 0.03 eV/Å unless a doubt says otherwise, by our optimiser, in which a learned potential only chooses the next point. Each energy is then a single point with a search for lower electronic states, magnetic ones included. The values in HSE06-D3(BJ), rev-vdW-DF2, RPBE and ωB97M-V are such single points on r²SCAN+rVV10's structures, and not those methods' own minima or saddles. RPBE has no dispersion term, so can put a state that dispersion binds, as it does a large adsorbed molecule, far too high.", "search": "Paths were searched with the potential PET-MAD (PET-MAD-S 1.6, learned from r²SCAN without spin), with D3(BJ) added. From 1 choice of reacting atoms it relaxed 179 poses with the bonds half made, tried to climb from 26 of them to saddles, and drove the bonds from 16 other starts, and found 42 paths, repeats included. 5 of the lowest paths were then tried in DFT. The record gives one that runs downhill from the gas if there is one, and otherwise the lowest, preferring those without side reactions. Each saddle has a negative curvature in DFT, and was followed down on both sides. A lower path, or another reaction altogether, may exist. Any barrier between the gas and the path's start wasn't searched for in DFT. Beside those counts, a second search from 40 new starts, with another learned potential, offered DFT two further paths. The lowest product was also sought by a second search, from new starts.", "clusters": "A value “on a cluster” is the slab's in ωB97M-V, plus the named method's less ωB97M-V's on H12F2Si4, which is cut from each structure around the reacting atoms, with H on its 8 cut bonds. A gas is its own cluster. Those runs are the DFT code's, all-electron and scalar-relativistic, with the functionals in x2c-TZVPPall with added diffuse functions, and with no counterpoise correction. CCSD(T) is on restricted Hartree–Fock orbitals, with a frozen core and frozen natural orbitals, in x2c-TZVPPall, and MP2 adds the step to x2c-QZVPPall with diffuse functions, without extrapolating. Whatever the cluster leaves out, such as most of a molecule's binding by dispersion, stays the hybrid's. As a test of the cut, the change from r²SCAN+rVV10 to ωB97M-V in the barrier differs by 0.03 eV between cluster and slab, or 2% of that value.", "zero_point_terms": "They are harmonic, from the vibrations of 10 atoms at and around the reacting bonds, with all the others held.", "warnings": "The optimiser's points go through the program's interface for dynamics, which can warn of a trajectory's energy whenever the search jumps to an unrelated structure. A real change of electronic state at a given structure shows against its single point, and is then listed as a doubt."}, "known_errors": ["Where 17 saddles from the same search were set against experiments, mostly for small molecules on silicon and metals, r²SCAN+rVV10's energy from the gas was off by 0.38 eV on average (70% of their mean size), and too low in 16. Against seven measured activation energies of eliminations from silanes, halodisilanes and germanes in the gas, r²SCAN+rVV10 with zero-point terms was off by 0.18 eV on average (8%), and missed our mark on the changes between like reactions (0.28 eV off, or about 100% of their mean size). On those molecules ωB97M-V (7%) and CCSD(T) (5%) met our marks. The highest step of one atom's removal didn't predict the measured activation energies of eight whole etches of Si and SiO₂, and missed our mark. Three of those, all by halogens or their atoms, had a stage for which no path to a stable product was found, and the other five were off by 0.8 eV on average (about 80%).", "In a random 44 steps with a whole barrier, a harder search from another seed moved that by a mean 0.04 eV (3%), and lowered no highest saddle by over 0.05 eV, but in two it found only a barrier 0.3 or 0.5 eV (5 or 48%) higher. Of eight with a partial or stray path, it lowered one by 1.05 eV (75% of those barriers' mean). Of 11 with no barrier, it gave a saddle in one. ", "Energies are electronic ones, extrapolated to no smearing, with no zero-point, thermal or entropy terms and no spin–orbit coupling. They hold for this slab and coverage, and the slab's size wasn't varied for this case."], "doubts": ["This is the flat monohydride, whereas a wafer that was last cleaned in HF is rougher and richer in H."], "reacting_bonds": {"mechanism_searched": "The reacting Si atom gains F, and the H atom from which it parts gains H. The proton goes by way of a second HF, which takes it and gives up one of its own.", "site_and_mechanism": "by a relay", "bonds_to_form": ["Si49–F81", "F83–H82", "H73–H84"], "bonds_to_break": ["F81–H82", "F83–H84", "Si49–H73"]}, "outcome": "One saddle was found on the path.", "values": [{"quantity": "barrier", "definition": "The energy of the saddle less that of the path's start.", "eV": {"r²SCAN+rVV10": 1.17, "CCSD(T) on a cluster": 1.62, "HSE06-D3(BJ)": 1.33, "rev-vdW-DF2": 1.05, "RPBE": 1.2, "ωB97M-V": 1.45}, "agreement": "The slab's 4 methods with dispersion span 0.40 eV, or 34% of r²SCAN+rVV10's value.", "zero_point_term_to_add_eV": {"r²SCAN+rVV10": -0.11}}, {"quantity": "saddle's energy from the gas", "definition": "The energy of the saddle less that of the reactants apart. It's negative where the saddle lies below the gas's level.", "eV": {"r²SCAN+rVV10": 0.59, "CCSD(T) on a cluster": 1.17, "HSE06-D3(BJ)": 0.86, "rev-vdW-DF2": 0.57, "RPBE": 1.18, "ωB97M-V": 0.95}, "agreement": "The slab's 4 methods with dispersion agree on the sign, and span 0.38 eV, or 64% of r²SCAN+rVV10's value. RPBE, without dispersion, has the same sign as r²SCAN+rVV10.", "zero_point_term_to_add_eV": {"r²SCAN+rVV10": 0.01}}, {"quantity": "reverse barrier", "definition": "The energy of the saddle less that of the path's end.", "eV": {"r²SCAN+rVV10": 2.04, "CCSD(T) on a cluster": 2.5, "HSE06-D3(BJ)": 2.09, "rev-vdW-DF2": 1.94, "RPBE": 2.06, "ωB97M-V": 2.32}, "agreement": "The slab's 4 methods with dispersion span 0.38 eV, or 19% of r²SCAN+rVV10's value.", "zero_point_term_to_add_eV": {"r²SCAN+rVV10": 0.02}}, {"quantity": "adsorption energy", "definition": "The energy of the path's start less that of the reactants apart. It's negative where the gas binds, before it reacts. Only places near the reacting sites were searched.", "eV": {"CCSD(T) on a cluster": -0.45, "HSE06-D3(BJ)": -0.47, "rev-vdW-DF2": -0.48, "RPBE": -0.01, "ωB97M-V": -0.5}, "zero_point_term_to_add_eV": {"r²SCAN+rVV10": 0.12}}, {"quantity": "reaction energy", "definition": "The energy of the products apart less that of the reactants apart. It's negative where the step releases energy. The surface after was relaxed from this path's end, and may not be in its lowest form.", "eV": {"r²SCAN+rVV10": -1.02, "CCSD(T) on a cluster": -0.91, "HSE06-D3(BJ)": -0.85, "rev-vdW-DF2": -0.98, "RPBE": -0.85, "ωB97M-V": -0.94}, "agreement": "The slab's 4 methods with dispersion agree on the sign, and span 0.17 eV, or 17% of r²SCAN+rVV10's value. RPBE, without dispersion, has the same sign as r²SCAN+rVV10.", "zero_point_term_to_add_eV": {"r²SCAN+rVV10": -0.12}}, {"quantity": "reaction energy before anything leaves", "definition": "The energy of the path's end less that of the reactants apart.", "eV": {"r²SCAN+rVV10": -1.45, "CCSD(T) on a cluster": -1.32, "HSE06-D3(BJ)": -1.23, "rev-vdW-DF2": -1.37, "RPBE": -0.87, "ωB97M-V": -1.38}, "agreement": "The slab's 4 methods with dispersion agree on the sign, and span 0.22 eV, or 15% of r²SCAN+rVV10's value. RPBE, without dispersion, has the same sign as r²SCAN+rVV10.", "zero_point_term_to_add_eV": {"r²SCAN+rVV10": -0.01}}, {"quantity": "desorption energy of what leaves", "definition": "The energy of the products apart less that of the path's end. It includes the surface's relaxation afterwards, and no barrier to it was searched for.", "eV": {"r²SCAN+rVV10": 0.42, "CCSD(T) on a cluster": 0.41, "HSE06-D3(BJ)": 0.38, "rev-vdW-DF2": 0.38, "RPBE": 0.02, "ωB97M-V": 0.43}, "agreement": "The slab's 4 methods with dispersion agree on the sign, and span 0.05 eV, or 12% of r²SCAN+rVV10's value.", "zero_point_term_to_add_eV": {"r²SCAN+rVV10": -0.11}}], "rate_constants": {"about": "log₁₀ of rates in s⁻¹ over one saddle at one site, by harmonic transition-state theory. Each takes its method's energies, and r²SCAN+rVV10's quantum vibrations of the atoms that the zero-point terms cover, with those under 50 cm⁻¹ raised to that. The spread is that of the methods with dispersion. It isn't the whole error, since tunnelling, other paths, anharmonic motion and the other atoms' entropy are left out. None is given where a barrier is too low for the theory, or from a molecule that the method binds by under 3kT. They haven't been checked against measurements, and aren't rates of growth or etching.", "tables": [{"of": "From the path's start over the saddle. The molecule can desorb instead, so this doesn't rank gases by how readily they react.", "rates": [{"celsius": 25, "log10_per_second": {"r²SCAN+rVV10": -5.9, "CCSD(T) on a cluster": -13.7, "HSE06-D3(BJ)": -8.7, "rev-vdW-DF2": -4.0, "RPBE": null, "ωB97M-V": -10.7}, "spread_in_decades": 9.7}, {"celsius": 250, "log10_per_second": {"r²SCAN+rVV10": 1.5, "CCSD(T) on a cluster": -2.9, "HSE06-D3(BJ)": -0.1, "rev-vdW-DF2": 2.6, "RPBE": null, "ωB97M-V": -1.2}, "spread_in_decades": 5.5}, {"celsius": 600, "log10_per_second": {"r²SCAN+rVV10": 5.4, "CCSD(T) on a cluster": 2.8, "HSE06-D3(BJ)": 4.5, "rev-vdW-DF2": 6.1, "RPBE": null, "ωB97M-V": 3.8}, "spread_in_decades": 3.3}]}, {"of": "Backwards from the path's end over the saddle. The molecule can desorb instead, so this doesn't rank gases by how readily they react.", "rates": [{"celsius": 25, "log10_per_second": {"r²SCAN+rVV10": -23.5, "CCSD(T) on a cluster": -31.3, "HSE06-D3(BJ)": -24.4, "rev-vdW-DF2": -21.8, "RPBE": null, "ωB97M-V": -28.3}, "spread_in_decades": 9.5}, {"celsius": 250, "log10_per_second": {"r²SCAN+rVV10": -9.2, "CCSD(T) on a cluster": -13.7, "HSE06-D3(BJ)": -9.7, "rev-vdW-DF2": -8.2, "RPBE": null, "ωB97M-V": -12.0}, "spread_in_decades": 5.5}, {"celsius": 600, "log10_per_second": {"r²SCAN+rVV10": -1.8, "CCSD(T) on a cluster": -4.5, "HSE06-D3(BJ)": -2.1, "rev-vdW-DF2": -1.2, "RPBE": null, "ωB97M-V": -3.4}, "spread_in_decades": 3.3}]}]}, "notes": ["A separate search over sites and conformers found no product of this equation alone that lies more than 0.05 eV below this path's."], "states": {"about": "All of these are r²SCAN+rVV10's, unless a key names another method. An atom's number is its place in the cell, and a bonded neighbour is any atom within about 1.3 times the sum of the covalent radii, which at a saddle can be a mere contact. Energies count from the surface before the step, with any arriving gas far away. An imaginary wavenumber is from DFT's curvature along a direction that the optimiser's model gave, so its size is a lower limit. Stiff vibrations are the harmonic ones above 1300 cm⁻¹, of the atoms around the reacting bonds alone. Bader's charges are left out where their basins were doubtful, and on a slab with covalent bonds between like atoms, where their signs can mislead. Löwdin's are on another scale, and are too positive by the electrons that their orbitals miss, as their mean shows. A slab's gap and edges are those of the whole thin slab at its k-points, surface states and underside included, so they aren't the material's own. Those points omit Γ, so they can overstate even the slab's gap, and serve only to compare states. Where a molecule has no bound empty level, its LUMO is a state of its box. The dipole is the whole cell's, and is positive where its positive end is on top.", "in_order": [{"state": "the surface before the step", "is": "a minimum", "lengths_Å": {"Si49–H73": 1.49}, "stiff_vibrations_per_cm": [2155, 2162], "bonded_neighbours_Å": {"Si49": "H73 1.49, Si41 2.36, Si48 2.36, Si52 2.41", "H73": "Si49 1.49"}, "loewdin_charges_e": {"Si49": 0.15, "H73": -0.04, "mean of all atoms": 0.04}, "gap_eV": {"r²SCAN+rVV10": 1.69, "HSE06-D3(BJ)": 2.12}, "band_edges_from_the_vacuum_eV": {"r²SCAN+rVV10": {"highest_filled": -5.24, "lowest_empty": -3.56}, "HSE06-D3(BJ)": {"highest_filled": -5.49, "lowest_empty": -3.37}}, "dipole_e_Å": 0.04}, {"state": "the first arriving gas", "is": "a molecule of HF", "lengths_Å": {"F81–H82": 0.92}, "stiff_vibrations_per_cm": [4095], "bonded_neighbours_Å": {"F81": "H82 0.92", "H82": "F81 0.92"}, "loewdin_charges_e": {"F81": -0.46, "H82": 0.53, "mean of all atoms": 0.04}, "homo_lumo_gap_eV": {"r²SCAN+rVV10": 9.73, "HSE06-D3(BJ)": 10.74}}, {"state": "the second arriving gas", "is": "a molecule of HF", "lengths_Å": {"F83–H84": 0.92}, "stiff_vibrations_per_cm": [4095], "bonded_neighbours_Å": {"F83": "H84 0.92", "H84": "F83 0.92"}, "loewdin_charges_e": {"F83": -0.46, "H84": 0.53, "mean of all atoms": 0.04}, "homo_lumo_gap_eV": {"r²SCAN+rVV10": 9.73, "HSE06-D3(BJ)": 10.74}}, {"state": "the path's start", "is": "a minimum", "lengths_Å": {"Si49–F81": 3.61, "F83–H82": 1.73, "H73–H84": 1.51, "F81–H82": 0.94, "F83–H84": 0.94, "Si49–H73": 1.51}, "stiff_vibrations_per_cm": [2055, 2159, 3542, 3746], "bonded_neighbours_Å": {"Si49": "H73 1.51, Si41 2.35, Si48 2.36, Si52 2.40", "H73": "Si49 1.51", "F81": "H82 0.94", "H82": "F81 0.94", "F83": "H84 0.94", "H84": "F83 0.94"}, "loewdin_charges_e": {"Si49": 0.16, "H73": -0.1, "F81": -0.47, "H82": 0.49, "F83": -0.43, "H84": 0.48, "mean of all atoms": 0.04}, "gap_eV": {"r²SCAN+rVV10": 1.68, "HSE06-D3(BJ)": 2.11}, "dipole_e_Å": -0.01}, {"state": "the saddle", "is": "a saddle", "energy_eV": 0.59, "lengths_Å": {"Si49–F81": 2.04, "F83–H82": 1.1, "H73–H84": 0.91, "F81–H82": 1.18, "F83–H84": 1.28, "Si49–H73": 1.7}, "angles_deg": {"H82–F81–Si49": 108, "H73–Si49–F81": 80, "F81–H82–F83": 159, "H84–F83–H82": 82, "F83–H84–H73": 168, "Si49–H73–H84": 120}, "imaginary_wavenumber_per_cm": 909, "stiff_vibrations_per_cm": [1404, 1448, 1768, 2142, 2356], "bonded_neighbours_Å": {"Si49": "H73 1.70, F81 2.04, Si48 2.34, Si41 2.34, Si52 2.47", "H73": "H84 0.91, Si49 1.70", "F81": "H82 1.18, Si49 2.04", "H82": "F83 1.10, F81 1.18", "F83": "H82 1.10", "H84": "H73 0.91"}, "loewdin_charges_e": {"Si49": 0.46, "H73": -0.08, "F81": -0.49, "H82": 0.46, "F83": -0.43, "H84": 0.3, "mean of all atoms": 0.04}, "gap_eV": {"r²SCAN+rVV10": 1.65, "HSE06-D3(BJ)": 2.09}, "dipole_e_Å": -0.05}, {"state": "the path's end", "is": "a minimum", "energy_eV": -1.45, "lengths_Å": {"Si49–F81": 1.65, "F83–H82": 0.94, "H73–H84": 0.74, "F81–H82": 1.71, "F83–H84": 3.87, "Si49–H73": 3.77}, "stiff_vibrations_per_cm": [2161, 3763, 4406], "bonded_neighbours_Å": {"Si49": "F81 1.65, Si41 2.35, Si48 2.35, Si52 2.41", "H73": "H84 0.74", "F81": "Si49 1.65", "H82": "F83 0.94", "F83": "H82 0.94", "H84": "H73 0.74"}, "loewdin_charges_e": {"Si49": 0.64, "H73": 0.03, "F81": -0.47, "H82": 0.49, "F83": -0.47, "H84": 0.04, "mean of all atoms": 0.04}, "gap_eV": {"r²SCAN+rVV10": 1.64, "HSE06-D3(BJ)": 2.07}, "dipole_e_Å": -0.05}, {"state": "the surface after the step", "is": "a minimum", "lengths_Å": {"Si49–F81": 1.61}, "stiff_vibrations_per_cm": [2159], "bonded_neighbours_Å": {"Si49": "F81 1.61, Si48 2.35, Si41 2.35, Si52 2.41", "F81": "Si49 1.61"}, "loewdin_charges_e": {"Si49": 0.7, "F81": -0.48, "mean of all atoms": 0.04}, "gap_eV": {"r²SCAN+rVV10": 1.65, "HSE06-D3(BJ)": 2.08}, "band_edges_from_the_vacuum_eV": {"r²SCAN+rVV10": {"highest_filled": -5.43, "lowest_empty": -3.78}, "HSE06-D3(BJ)": {"highest_filled": -5.68, "lowest_empty": -3.6}}, "dipole_e_Å": -0.09}, {"state": "the first leaving gas", "is": "a molecule of HF", "lengths_Å": {"F83–H82": 0.92}, "stiff_vibrations_per_cm": [4094], "bonded_neighbours_Å": {"H82": "F83 0.92", "F83": "H82 0.92"}, "loewdin_charges_e": {"H82": 0.53, "F83": -0.46, "mean of all atoms": 0.04}, "homo_lumo_gap_eV": {"r²SCAN+rVV10": 9.73, "HSE06-D3(BJ)": 10.74}}, {"state": "the second leaving gas", "is": "a molecule of H₂", "lengths_Å": {"H73–H84": 0.74}, "stiff_vibrations_per_cm": [4433], "bonded_neighbours_Å": {"H73": "H84 0.74", "H84": "H73 0.74"}, "loewdin_charges_e": {"H73": 0.04, "H84": 0.04, "mean of all atoms": 0.04}, "homo_lumo_gap_eV": {"r²SCAN+rVV10": 10.91, "HSE06-D3(BJ)": 11.49}}]}, "structures": {"about": "Positions in Å of the reacting groups and the atoms that hold them, with the vacuum along +z. The minima and saddles are r²SCAN+rVV10's. The slab is periodic in its plane, so two bonded atoms may be printed a cell apart.", "the path's start": "Si41 4.16 6.73 13.74; Si48 1.43 3.99 13.72; Si49 3.27 4.88 14.89; Si52 4.97 3.18 14.91; H73 2.98 5.16 16.34; F81 2.58 8.11 16.36; H82 1.89 7.58 16.69; F83 0.93 6.18 17.07; H84 1.59 5.58 16.77", "the saddle": "Si41 4.18 6.75 13.70; Si48 1.41 3.97 13.70; Si49 3.14 5.01 14.88; Si52 4.89 3.27 14.92; H73 3.21 4.75 16.55; F81 1.81 6.43 15.51; H82 1.55 6.22 16.65; F83 1.60 5.75 17.64; H84 2.56 5.09 17.09", "the path's end": "Si41 4.16 6.74 13.71; Si48 1.42 3.99 13.71; Si49 3.24 4.91 14.87; Si52 4.95 3.21 14.94; H73 3.04 2.58 17.83; F81 2.77 5.35 16.39; H82 1.08 5.53 16.53; F83 0.16 5.55 16.34; H84 2.41 2.90 18.06"}, "run_times": ["search for the step's paths with the learned potential PET-MAD and D3(BJ) (84 atoms): 1,923 s on 16 vCPUs (AMD EPYC).", "starts for a second search with the learned potential PET-MAD and D3(BJ) (84 atoms): 368 s on 8 vCPUs (AMD EPYC).", "searches for saddles and their ends with a learned potential, and not DFT (84 atoms): 14 s on one shared H100.", "single points on a second search's paths with the learned potential PET-MAD and D3(BJ) (84 atoms): 68 s on 4 vCPUs (AMD EPYC).", "r²SCAN+rVV10 relaxation, with the learned potential PET-MAD choosing the steps, 9 runs (80 to 84 atoms): 26 to 129 s each on 16 vCPUs (AMD EPYC, Intel Xeon).", "r²SCAN+rVV10 single point, with a search for lower electronic states, 12 runs (80 to 84 atoms): 47 to 104 s each on 16 vCPUs (AMD EPYC, Intel Xeon).", "r²SCAN+rVV10 relaxation of a molecule in the DFT code, with the learned potential PET-MAD choosing the steps, 3 runs (2 atoms): 11 to 28 s each on 8 vCPUs (AMD EPYC).", "r²SCAN+rVV10 single point of a molecule in the DFT code, with a search for lower electronic states, 3 runs (2 atoms): 17 to 27 s each on 8 vCPUs (AMD EPYC).", "r²SCAN+rVV10 search for saddles and their ends in the DFT code, with the learned potential PET-MAD choosing the steps (84 atoms): 747 s on 16 vCPUs (AMD EPYC).", "search for the lowest product with the learned potential PET-MAD and D3(BJ), 2 runs (82 to 84 atoms): 74 to 121 s each on 16 vCPUs (Intel Xeon).", "first guesses at the step's saddles with the learned potential PET-MAD and D3(BJ) (82 atoms): 247 s on 16 vCPUs (AMD EPYC).", "relaxations with a learned potential, and not DFT (80 atoms): 7 s on one shared H100.", "checks of the proposed structures with the learned potential PET-MAD and D3(BJ) (82 atoms): 22 s on 8 vCPUs (AMD EPYC).", "rev-vdW-DF2 single point of a molecule in the DFT code, with a search for lower electronic states, 3 runs (2 atoms): 9 to 15 s each on 8 vCPUs (AMD EPYC).", "RPBE single point of a molecule in the DFT code, with a search for lower electronic states, 3 runs (2 atoms): 6 to 11 s each on 8 vCPUs (AMD EPYC).", "HSE06-D3(BJ) single point of a molecule in the DFT code, with a search for lower electronic states, 3 runs (2 atoms): 12 to 20 s each on 8 vCPUs (AMD EPYC).", "ωB97M-V single point of a molecule in the DFT code, with a search for lower electronic states, 3 runs (2 atoms): 30 to 43 s each on 8 vCPUs (AMD EPYC).", "rev-vdW-DF2 single point, with a search for lower electronic states (80 atoms): 30 s on 16 vCPUs (AMD EPYC).", "RPBE single point, with a search for lower electronic states (80 atoms): 23 s on 16 vCPUs (AMD EPYC).", "HSE06-D3(BJ) single point, with a search for lower electronic states (80 atoms): 16 s on one H200.", "ωB97M-V single point, with a search for lower electronic states (80 atoms): 36 s on one H200.", "rev-vdW-DF2 single points on 4 structures in the DFT code, with a search for lower electronic states (84 atoms): 197 s on 16 vCPUs (AMD EPYC).", "RPBE single points on 4 structures in the DFT code, with a search for lower electronic states (84 atoms): 176 s on 16 vCPUs (AMD EPYC).", "HSE06-D3(BJ) single points on 4 structures in the DFT code, with a search for lower electronic states (84 atoms): 76 s on one H200.", "ωB97M-V single points on 4 structures in the DFT code, with a search for lower electronic states (84 atoms): 142 s on one H100.", "r²SCAN+rVV10 force constants by finite differences in the DFT code, 5 runs (80 to 84 atoms): 182 to 632 s each on 16 vCPUs (AMD EPYC, Intel Xeon).", "r²SCAN+rVV10 force constants by finite differences in the DFT code, 3 runs (2 atoms): 25 to 34 s each on 8 vCPUs (AMD EPYC).", "single points of a molecule or a capped cluster in HSE06-D3(BJ), ωB97M-V, r²SCAN+rVV10, in a triple-zeta basis, in the DFT code, 8 runs (2 to 18 atoms): 3 to 16 s each on 8 vCPUs (AMD EPYC).", "CCSD(T) of a molecule or a capped cluster in a triple-zeta basis, with MP2 in a quadruple-zeta one, in the DFT code, 5 runs (2 to 14 atoms): 4 to 56 s each on 8 vCPUs (AMD EPYC).", "CCSD(T) of a molecule or a capped cluster in a triple-zeta basis, with MP2 in a quadruple-zeta one, in the DFT code, 3 runs (18 atoms): 55 to 66 s each on 16 vCPUs (AMD EPYC)."]}